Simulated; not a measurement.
{"material": "amorphous SiO₂/largely crystalline HfO₂ with an oxide layer of 75% Ca and 25% Na", "family": "dipole layers between amorphous silica and largely crystalline hafnia", "design": {"dopant": "Ca", "codopant": "Na", "share": 25}, "added_cations_1e14_per_cm2": {"Ca": 5.44, "Na": 1.81}, "method": "Learned potentials made this structure. NEP89 quenched the two films, and PET-MAD relaxed them, and then, with every mass set to 25 u, melted the middle of the stack at 5000 K, held it at 3200 K for 4.5 ps, cooled it to 1400 K in 9 ps and then to 100 K, and relaxed it. r²SCAN at 500 eV (PAW, Γ point, dipole correction) then relaxed it for up to 12 steps, towards 0.12 eV/Å. Atoms tagged 0 stayed where the potentials put them, and those tagged 2 moved as one body. The undoped stacks' and crystalline oxides' values were calculated beforehand in the DFT code, with the same PAW files. A threshold shift is the vacuum step of a blank, which is the same stack with a layer of HfO₂, less this stack's.", "check_against_measurements": "This method missed its check: for six elements, differences between mean shifts were 0.32 V off, where 0.25 was allowed and predicting no change gives 0.44. That supports a large change's direction, and not its size. The other quantities are unchecked. No measured shift was compared for Ca. No measured shift was compared for Na.", "limits": "There is no silicon channel, gate metal or fixed charge, and the layer was put at the interface by hand. The potentials have no explicit long-range electrostatics. PET-MAD's energies favour large dipoles more than r²SCAN's do, so it probably exaggerates differences between layers. The slab's free faces can set its gap. The melt's height is fixed by an assumed volume for each oxide, which the added thickness mostly repeats.", "note": "This is one small glass. Its step scatters from glass to glass by 0.6 to 1.2 V, depending on the layer, so only the mean of many is a prediction. A state's shares are as the DFT code divides it among the atoms, and another division would give other shares.", "zero_of_the_shifts": "The blank only adds HfO₂ to HfO₂, which should shift nothing, yet its vacuum step lies 0.26 ± 0.05 V from that of the stack with no layer, for an unknown cause. So the zero of these shifts is unsure by about that much, and those from the blank were mostly more negative than the measured ones.", "threshold_shift_of_all_cells_V": {"mean": -1.138, "standard_error": 0.086, "cells": 128, "mean_from_the_stack_with_no_layer": -0.874}, "r2SCAN": {"vacuum_step_hafnia_less_silica_eV": 1.339, "slab_gap_eV": 2.427, "highest_filled_state_shares": {"O": 0.94, "Si": 0.0, "Hf": 0.04, "Ca": 0.02, "Na": 0.0}, "lowest_empty_state_shares": {"O": 0.62, "Si": 0.34, "Hf": 0.0, "Ca": 0.0, "Na": 0.03}, "threshold_shift_V": -2.899, "largest_force_left_eV_per_angstrom": 0.361, "dopants": {"Ca": {"effective_coordination_number": 5.71, "oxygen_bond_angstrom": 2.384, "share_of_its_oxygens_on_Si": 0.24, "share_of_its_oxygens_on_Hf": 0.83}, "Na": {"effective_coordination_number": 5.17, "oxygen_bond_angstrom": 2.443, "share_of_its_oxygens_on_Si": 1.0, "share_of_its_oxygens_on_Hf": 0.08}}, "Si_O_Si_bridges": 44, "oxygens_on_one_Si": 8, "O_O_bonds": 0}, "structure_from_the_learned_potentials": {"cell_angstrom": [10.5, 10.5, 28.0], "elements": "O O Si O O O O Si Si O O Si O O O Si O O Si Si Si O O Si O O O Si O O Si Si O O O O O Si Si O O O Si Si O O Si O O Si O O O O O O O O O Si O Si Si O O O O Si Si O O Si O Hf O Hf O Hf Hf O O Hf Hf O O O O Hf O O O O O O O Hf O Hf O Hf O Hf O O Hf O O Hf O O O Hf O Hf O O O O O Hf O O O Hf O O O O Hf Hf O Hf Hf Hf O O O Hf O O O O O Hf Ca Ca O O Ca O O O Ca O Na Na O Ca Ca", "tags": "011101000101001110010010000011001100010010101110111010100001101011110111112211121121222211222112111112122111222222221111121112121221121222211222111111111111111", "positions_angstrom": [[2.293, 9.936, 7.039], [7.961, 0.458, 9.528], [4.224, 7.48, 11.669], [2.473, 5.215, 10.758], [10.026, 10.475, 7.245], [0.195, 6.494, 11.954], [7.614, 9.796, 5.936], [3.198, 8.731, 6.445], [0.568, 2.601, 8.512], [4.259, 1.036, 12.413], [9.346, 1.275, 5.148], [5.402, 10.406, 11.985], [1.461, 1.271, 8.52], [9.196, 4.045, 5.279], [5.486, 3.329, 12.289], [6.556, 6.182, 9.776], [4.615, 8.977, 12.126], [6.15, 9.936, 8.091], [1.002, 10.329, 7.939], [6.946, 3.761, 11.711], [3.392, 6.002, 7.321], [3.493, 7.612, 7.598], [7.892, 4.325, 12.845], [0.441, 7.893, 5.645], [5.853, 1.203, 6.13], [0.282, 7.858, 7.286], [1.754, 5.787, 7.388], [6.083, 5.442, 6.587], [8.009, 6.901, 10.306], [5.316, 0.188, 10.341], [0.398, 6.431, 8.097], [9.341, 2.633, 6.068], [6.642, 4.687, 10.368], [3.602, 2.927, 10.516], [2.081, 8.043, 5.373], [0.166, 2.857, 6.97], [4.703, 9.292, 5.963], [2.972, 4.154, 9.632], [6.062, 10.117, 6.475], [10.09, 9.16, 5.064], [4.16, 6.508, 12.971], [6.029, 2.026, 8.59], [3.301, 6.598, 14.383], [9.2, 10.286, 5.839], [0.808, 9.637, 9.419], [1.537, 3.732, 9.033], [0.254, 9.887, 10.987], [9.614, 5.577, 7.501], [9.895, 0.757, 11.214], [4.005, 2.676, 12.165], [9.721, 2.525, 9.385], [6.267, 6.156, 8.03], [2.653, 7.626, 11.122], [4.55, 5.86, 6.12], [1.478, 10.024, 12.009], [10.116, 6.56, 5.133], [7.469, 5.895, 5.814], [5.995, 3.833, 6.591], [8.076, 2.392, 7.048], [6.367, 0.576, 9.225], [6.856, 10.494, 12.505], [9.087, 5.544, 5.924], [8.819, 1.596, 10.359], [3.85, 4.76, 8.291], [9.659, 8.698, 11.04], [2.172, 5.463, 14.707], [5.272, 6.946, 10.492], [1.496, 6.495, 10.953], [6.465, 2.39, 7.073], [7.705, 2.444, 11.094], [0.581, 6.705, 9.612], [9.115, 7.273, 11.663], [4.151, 3.989, 17.108], [6.333, 10.34, 17.231], [4.578, 0.586, 20.927], [8.07, 1.848, 22.506], [1.15, 3.941, 17.117], [1.107, 2.991, 18.885], [2.66, 5.503, 16.922], [6.316, 2.999, 22.935], [1.033, 9.833, 17.321], [7.967, 7.715, 18.57], [9.817, 4.433, 21.404], [8.395, 3.772, 17.108], [4.578, 5.836, 20.921], [9.824, 0.557, 22.88], [1.067, 0.591, 20.922], [4.572, 7.095, 22.503], [4.177, 6.452, 15.734], [8.137, 9.184, 17.076], [9.826, 8.248, 22.933], [8.074, 8.564, 21.12], [4.575, 8.562, 21.114], [0.885, 6.571, 16.86], [9.387, 2.102, 14.554], [4.571, 1.848, 22.506], [6.434, 0.402, 15.397], [4.392, 2.897, 18.729], [6.16, 6.766, 18.597], [2.951, 10.473, 17.492], [2.929, 3.04, 13.254], [1.068, 1.848, 22.505], [2.584, 1.667, 18.53], [1.067, 3.315, 21.113], [1.07, 7.099, 22.5], [9.798, 4.978, 15.184], [2.802, 4.109, 19.342], [8.298, 3.698, 14.783], [6.327, 0.558, 22.878], [4.57, 3.31, 21.111], [2.82, 5.806, 22.865], [9.823, 9.685, 21.406], [8.066, 5.841, 20.923], [2.819, 4.429, 21.401], [8.068, 3.314, 21.115], [1.062, 5.839, 20.92], [6.407, 3.668, 15.263], [2.957, 9.367, 19.282], [4.567, 9.148, 17.246], [9.757, 5.394, 17.363], [3.163, 6.739, 18.371], [2.821, 8.246, 22.931], [10.097, 1.685, 18.621], [4.621, 8.003, 18.947], [9.644, 6.737, 18.895], [6.321, 5.806, 22.879], [9.84, 4.14, 19.257], [6.321, 8.248, 22.936], [1.786, 9.844, 14.079], [6.326, 9.681, 21.409], [8.078, 0.59, 20.924], [9.669, 10.427, 17.755], [8.197, 2.812, 18.797], [6.319, 4.433, 21.406], [2.43, 7.999, 14.259], [9.818, 3.0, 22.933], [2.821, 0.556, 22.873], [8.072, 7.096, 22.507], [2.82, 2.997, 22.931], [4.854, 1.282, 17.552], [9.646, 9.329, 19.299], [1.073, 8.565, 21.109], [9.817, 5.807, 22.875], [2.824, 9.681, 21.406], [1.048, 3.466, 14.663], [4.89, 2.094, 15.25], [6.298, 3.561, 19.167], [8.147, 6.499, 16.89], [6.117, 5.337, 16.764], [2.759, 0.467, 15.434], [8.558, 7.377, 13.103], [6.348, 9.287, 19.24], [1.102, 7.834, 18.86], [10.482, 9.517, 14.526], [2.978, 0.49, 10.349], [8.616, 8.793, 8.91], [7.771, 1.089, 17.946], [10.394, 7.088, 14.621], [8.324, 0.034, 14.146]]}, "structure_after_r2SCAN": {"cell_angstrom": [10.5, 10.5, 28.0], "elements": "O O Si O O O O Si Si O O Si O O O Si O O Si Si Si O O Si O O O Si O O Si Si O O O O O Si Si O O O Si Si O O Si O O Si O O O O O O O O O Si O Si Si O O O O Si Si O O Si O Hf O Hf O Hf Hf O O Hf Hf O O O O Hf O O O O O O O Hf O Hf O Hf O Hf O O Hf O O Hf O O O Hf O Hf O O O O O Hf O O O Hf O O O O Hf Hf O Hf Hf Hf O O O Hf O O O O O Hf Ca Ca O O Ca O O O Ca O Na Na O Ca Ca", "tags": "011101000101001110010010000011001100010010101110111010100001101011110111112211121121222211222112111112122111222222221111121112121221121222211222111111111111111", "positions_angstrom": [[2.293, 9.936, 7.039], [7.997, 0.424, 9.393], [4.231, 7.53, 11.581], [2.443, 5.22, 10.739], [10.026, 10.475, 7.245], [0.146, 6.553, 11.89], [7.614, 9.796, 5.936], [3.198, 8.731, 6.445], [0.568, 2.601, 8.512], [4.456, 1.141, 12.338], [9.346, 1.275, 5.148], [5.458, 10.41, 11.877], [1.461, 1.271, 8.52], [9.196, 4.045, 5.279], [5.532, 3.493, 12.104], [6.59, 6.21, 9.735], [4.588, 9.034, 12.025], [6.15, 9.936, 8.091], [1.002, 10.329, 7.939], [7.05, 3.713, 11.6], [3.392, 6.002, 7.321], [3.493, 7.612, 7.598], [8.134, 3.973, 12.713], [0.441, 7.893, 5.645], [5.853, 1.203, 6.13], [0.282, 7.858, 7.286], [1.754, 5.787, 7.388], [6.083, 5.442, 6.587], [8.038, 6.978, 10.15], [5.238, 0.199, 10.243], [0.398, 6.431, 8.097], [9.341, 2.633, 6.068], [6.841, 4.737, 10.311], [3.628, 2.918, 10.388], [2.081, 8.043, 5.373], [0.166, 2.857, 6.97], [4.703, 9.292, 5.963], [2.951, 4.167, 9.61], [6.062, 10.117, 6.475], [10.09, 9.16, 5.064], [4.161, 6.57, 12.866], [6.029, 2.026, 8.59], [3.245, 6.67, 14.241], [9.2, 10.286, 5.839], [0.814, 9.64, 9.42], [1.515, 3.755, 9.01], [0.23, 9.909, 10.997], [9.614, 5.577, 7.501], [9.896, 0.799, 11.152], [4.119, 2.736, 11.993], [9.704, 2.551, 9.356], [6.267, 6.156, 8.03], [2.661, 7.654, 11.004], [4.55, 5.86, 6.12], [1.406, 10.029, 12.061], [10.116, 6.56, 5.133], [7.469, 5.895, 5.814], [5.995, 3.833, 6.591], [8.076, 2.392, 7.048], [6.377, 0.58, 9.22], [6.985, 10.317, 12.094], [9.087, 5.544, 5.924], [8.796, 1.562, 10.27], [3.85, 4.76, 8.291], [9.61, 8.749, 10.999], [2.126, 5.507, 14.41], [5.293, 6.953, 10.431], [1.493, 6.524, 10.936], [6.465, 2.39, 7.073], [7.557, 2.334, 10.876], [0.58, 6.722, 9.595], [9.055, 7.311, 11.534], [4.06, 3.967, 16.564], [6.152, 10.412, 16.683], [4.437, 0.88, 20.312], [7.929, 2.142, 21.891], [1.065, 3.926, 16.727], [0.953, 2.954, 18.456], [2.578, 5.496, 16.742], [6.175, 3.293, 22.32], [0.977, 9.931, 16.461], [7.924, 7.886, 17.945], [9.675, 4.728, 20.789], [8.227, 3.833, 16.728], [4.436, 6.13, 20.306], [9.682, 0.852, 22.265], [0.925, 0.886, 20.308], [4.431, 7.39, 21.888], [4.119, 6.483, 15.574], [7.938, 9.291, 16.358], [9.684, 8.543, 22.318], [7.932, 8.858, 20.505], [4.434, 8.857, 20.5], [0.792, 6.528, 16.475], [9.2, 1.407, 14.984], [4.43, 2.142, 21.891], [6.093, 0.298, 14.797], [4.279, 2.984, 18.238], [6.084, 6.952, 17.951], [2.886, 10.649, 17.003], [3.059, 3.125, 13.073], [0.926, 2.143, 21.89], [2.513, 1.77, 18.139], [0.926, 3.61, 20.498], [0.928, 7.393, 21.885], [9.793, 4.62, 14.835], [2.673, 4.311, 18.713], [8.325, 3.226, 14.708], [6.185, 0.852, 22.263], [4.428, 3.604, 20.496], [2.678, 6.1, 22.25], [9.682, 9.98, 20.792], [7.924, 6.136, 20.308], [2.677, 4.723, 20.786], [7.926, 3.609, 20.5], [0.92, 6.133, 20.305], [6.437, 3.5, 14.877], [2.776, 9.555, 18.714], [4.378, 9.248, 16.705], [9.668, 5.386, 16.963], [2.968, 6.916, 18.035], [2.679, 8.54, 22.316], [9.962, 1.756, 17.943], [4.51, 8.112, 18.413], [9.503, 6.83, 18.405], [6.179, 6.1, 22.264], [9.705, 4.187, 18.746], [6.179, 8.542, 22.322], [1.475, 9.796, 14.211], [6.184, 9.976, 20.794], [7.937, 0.885, 20.309], [9.5, 10.654, 16.822], [8.05, 2.786, 18.39], [6.177, 4.727, 20.79], [2.419, 8.088, 14.154], [9.676, 3.294, 22.318], [2.679, 0.851, 22.258], [7.93, 7.39, 21.892], [2.678, 3.292, 22.316], [4.719, 1.358, 17.062], [9.482, 9.549, 18.503], [0.931, 8.86, 20.494], [9.675, 6.102, 22.26], [2.682, 9.976, 20.791], [1.3, 3.404, 14.484], [4.688, 2.159, 14.819], [6.177, 3.659, 18.621], [8.196, 6.586, 16.285], [6.13, 5.315, 16.247], [2.558, 0.852, 15.024], [8.342, 7.317, 12.91], [6.21, 9.456, 18.658], [0.912, 8.037, 18.28], [10.178, 9.17, 14.22], [2.947, 0.348, 10.502], [8.618, 8.827, 8.862], [7.558, 1.186, 17.385], [10.254, 6.826, 14.334], [7.994, -0.784, 13.961]]}, "run_times": ["melt and quench of 2 cells with the learned potential PET-MAD, 64 runs (159 atoms): 2,047 to 5,089 s each on 4 vCPUs (AMD EPYC, Intel Xeon).", "r²SCAN relaxation, 128 runs (159 atoms): 94 to 1,174 s each on 16 vCPUs (AMD EPYC, Intel Xeon).", "HSE06 single point, 4 runs (159 atoms): 416 to 817 s each on 16 vCPUs (AMD EPYC, Intel Xeon)."]}